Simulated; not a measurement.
{"formula": "KLiThSe3", "space_group": "Cmcm", "property": "electric field gradients and quadrupole couplings", "method": {"name": "r²SCAN+rVV10", "program": "dft", "known_error": "In our tests on 74 crystals, 83 quadrupole couplings of various elements lay typically 10% from the measured ones, and within 25% four times in five, though small ones can be far off."}, "notes": ["The gradients are for atoms at rest. Vzz is the tensor's principal value of largest size. A coupling is the size of eQVzz/h, for the isotope's tabulated quadrupole moment Q (Stone, IAEA, INDC(NDS)-0833, 2021). A site's number counts its element's sites in the structure's order.", "Spin–orbit coupling is left out, which can move the gradients at and beside Th. In our tests it moved some heavy elements' by next to nothing, and Bi's in Bi₂Se₃ by over half.", "We haven't compared a gradient at Th with measurement, so the known error doesn't cover it.", "The remaining notes are on the crystal's structure and ground state.", "The gap in r²SCAN+rVV10 is typically 20 to 30% too narrow, by our tests."], "caution": "Some of these results are doubtful; see the notes after them.", "structure": {"cell": {"a": 4.311, "b": 14.001, "c": 11.159}, "sites": [["K", "4c", 0, 0.2569, 0.25], ["Li", "4c", 0, 0.5355, 0.25], ["Th", "4a", 0, 0, 0], ["Se", "4c", 0, 0.9372, 0.25], ["Se", "8f", 0, 0.3687, 0.5595]], "relaxed_in": "r²SCAN+rVV10", "starting_structure": "a calculated one from the Open Quantum Materials Database"}, "values": {"sites": {"K": {"Vzz_1e21_V_per_m2": 0.187, "asymmetry": 0.53, "isotope": "39K", "quadrupole_coupling_size_MHz": 0.272, "highest_NQR_line_MHz": 0.142}, "Li": {"Vzz_1e21_V_per_m2": -0.045, "asymmetry": 0.56, "Vzz_axis": "along c", "isotope": "7Li", "quadrupole_coupling_size_MHz": 0.044, "highest_NQR_line_MHz": 0.023}, "Th": {"Vzz_1e21_V_per_m2": -14.1, "asymmetry": 0.95, "isotope": "229Th", "quadrupole_coupling_size_MHz": 1057, "highest_NQR_line_MHz": 282}, "Se1": {"Vzz_1e21_V_per_m2": -0.83, "asymmetry": 0.91}, "Se2": {"Vzz_1e21_V_per_m2": 3.24, "asymmetry": 0.02}}}, "ground_state": {"method": "r²SCAN+rVV10", "program": "dft", "energy_above_hull_meV_per_atom": 2, "magnetic_order": "none"}, "notes_on_the_results": {"notes": ["Where the asymmetry is near 1, Vzz's sign and axis say little."]}, "run_times": {"this_property": ["r²SCAN+rVV10 single point with electric field gradients (12 atoms, 108 k-points): 30 s on 4 vCPUs (Intel Xeon)."]}}